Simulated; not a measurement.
{"formula": "Mg2V3O8", "space_group": "C2/m", "property": "relaxed structure and formation energy", "method": {"name": "r²SCAN+U (U = 1 eV on V)", "program": "dft", "known_error": "On oxides and halides with a U in our tests, it missed measured formation enthalpies by 0.03 eV per atom and volumes by 1% on average. Its competing phases and elements may have used any of our builds. Put on one zero, their energies agreed within 0.13 meV per atom in nine of ten, but about one magnetic run in fifty ended in another state."}, "notes": ["A learned potential took the relaxation's first steps, and DFT finished it. No distortion of lower symmetry was looked for, except any that an order of spins or orbitals brings, so the crystal may be unstable against one.", "The hull is built from a list of measured and predicted phases of these elements, in the same method. Most of those were relaxed by a learned potential and then loosely by DFT, which in a few left the potential's cell as it was.", "The energies of the metals with a U, and of O₂, F₂ and Cl₂, each have a shift that is fitted to measured formation enthalpies.", "A label such as V1 counts that element's sites, in the structure's order.", "The formation energy is relative to hcp Mg, V's fitted energy and O₂'s fitted energy.", "The relaxed crystal is itself among the listed phases, one from the Materials Project.", "Its gap is called direct or indirect in the zone of the magnetic cell, which is twice as large as the crystal's primitive cell and folds its bands.", "In our tests on six oxides and oxyhalides of Ti or V with one d electron, the gap in r²SCAN with a U was 0.1 to 0.7 eV too narrow in three, but about 0.8 too wide in the three whose measured gaps are only 0.1 to 0.2 eV.", "r²SCAN+U can choose the wrong magnetic order, or give one to a crystal that really has none.", "A U can give moments to a compound with one d electron that really has none, as it does the metal SrVO₃, and VO₂, whose ions really pair."], "caution": "Some of these results are doubtful; see the notes after them.", "structure": {"cell": {"a": 10.312, "b": 5.971, "c": 4.773, "beta": 110.72}, "sites": [["Mg", "4i", 0.2754, 0, 0.8456], ["V", "2a", 0, 0, 0], ["V", "4h", 0, 0.27, 0.5], ["O", "4i", 0.1065, 0, 0.4006], ["O", "4i", 0.3961, 0, 0.5834], ["O", "8j", 0.1165, 0.2238, 0.8932]], "relaxed_in": "r²SCAN+U (U = 1 eV on V)", "before_relaxation": {"source": "a calculated one from the Alexandria database", "space_group": "P2", "cell": {"a": 4.923, "b": 5.956, "c": 9.851, "beta": 96.62}, "sites": [["Mg", "2e", 0.0643, 0, 0.7242], ["Mg", "2e", 0.4238, 0.5063, 0.7755], ["V", "1a", 0, 0.2517, 0], ["V", "1a", 0, 0.722, 0], ["V", "1b", 0, 0.499, 0.5], ["V", "1c", 0.5, 0.0058, 0], ["V", "1d", 0.5, 0.2328, 0.5], ["V", "1d", 0.5, 0.767, 0.5], ["O", "2e", 0.1773, 0.9997, 0.1078], ["O", "2e", 0.1921, 0.5191, 0.1047], ["O", "2e", 0.2223, 0.2745, 0.6167], ["O", "2e", 0.2226, 0.7247, 0.6171], ["O", "2e", 0.2753, 0.7769, 0.884], ["O", "2e", 0.2796, 0.2434, 0.8851], ["O", "2e", 0.2941, 0.4998, 0.3929], ["O", "2e", 0.312, 0.9995, 0.396]]}}, "values": {"formation_energy_eV_per_atom": -2.635, "energy_above_hull_meV_per_atom": 55, "band_gap_eV": 0.87, "gap_is_direct": false, "least_direct_gap_eV": 0.98, "density_g_per_cm3": 3.98, "volume_Å3_per_atom": 10.57, "magnetic_order": "antiferromagnetic", "kind_of_order_is_decided_in_this_method": true, "net_moment_μB_per_formula_unit": 0.0, "dimensions_of_bonding": 3, "is_polar": false, "nearest_neighbours_Å": {"V–O": 1.84, "Mg–O": 2.05}, "neighbours": {"Mg": "6 O at 2.05 to 2.22 Å [MgO₆ trigonal prism]", "V1": "6 O (2 at 1.84 and 4 at 1.98 Å) [VO₆ octahedron, angles 85 to 95°]", "V2": "6 O (2 at 1.86, 2 at 1.87 and 2 at 2.10 Å) [VO₆ octahedron, uneven bonds, angles 80 to 98°]", "O1": "3 V (1 at 1.84 and 2 at 2.10 Å) and 1 Mg at 2.22 Å", "O2": "2 V at 1.87 Å and 1 Mg at 2.05 Å", "O3": "2 V at 1.86 and 1.98 Å and 2 Mg at 2.13 and 2.19 Å"}, "shortest_distances_of_other_pairs_Å": {"V–V": 2.75, "Mg–V": 3.17, "Mg–Mg": 3.45}, "lowest_mixture_of_other_formulas": [{"formula": "Mg3V2O8", "space_group": "Cmce", "share_of_atoms": 0.5, "formation_energy_eV_per_atom": -2.774, "structure_is_from": "the Materials Project"}, {"formula": "V3O5", "space_group": "P-1", "share_of_atoms": 0.308, "formation_energy_eV_per_atom": -2.519, "structure_is_from": "the Materials Project"}, {"formula": "MgVO3", "space_group": "Cmcm", "share_of_atoms": 0.192, "formation_energy_eV_per_atom": -2.749, "structure_is_from": "the Materials Project"}], "energy_above_that_mixture_meV_per_atom": 55}, "notes_on_the_results": {"notes": ["The crystal's relaxation began in space group P2 with 26 atoms in the primitive cell, and ended within 0.03 Å of the higher symmetry of space group C2/m.", "Through its 6 O, Mg shares edges with 2 Mg and 3 V, and corners with 7 V. Through its 6 O, V1 shares edges with 2 Mg and 4 V, and corners with 6 Mg. Through its 6 O, V2 shares edges with 2 Mg and 4 V, and corners with 4 Mg.", "Another structure of this formula, one from the Materials Project in space group P31c, lies 12 meV per atom below the crystal. That structure has a formation energy of −2.647 eV per atom and 10.6 Å³ per atom, and is listed with 26 atoms in its primitive cell. On its own mesh of k-points, that structure's gap is 1.2 eV in r²SCAN+U (a full calculation may find another magnetic order, and a gap that differs by about 1 eV).", "Relaxing the crystal in its magnetic order failed or led to another order, so its structure is not its own minimum.", "Occupations of the d shells' natural orbitals, out of 1 for each spin, with U = 1 eV on V: V2, majority 0.97, 0.37, 0.30, 0.24, 0.22 and minority 0.33, 0.29, 0.20, 0.18, 0.12; V1, majority 0.98, 0.37, 0.29, 0.27, 0.21 and minority 0.32, 0.28, 0.18, 0.17, 0.11.", "The electrons with a U may settle in several states, and this is the lowest that a search found in this cell."]}, "run_times": {"relaxation_and_ground_state": ["The learned potential PET-OMat, first guess at the structure, which DFT may not use (26 atoms): 15 s on 4 vCPUs (AMD EPYC).", "r²SCAN+U single point, 95 runs: from 8 s (26 atoms, 72 k-points, light settings) to 4.3 min (52 atoms, 75 k-points, spin-polarised) on 16 vCPUs (AMD EPYC), summing to 62 min.", "r²SCAN+U single point (26 atoms, 72 k-points, light settings): 31 s on 4 vCPUs (AMD EPYC).", "r²SCAN+U search for the lowest filling of the orbitals, 2 runs (26 atoms, 12 k-points, spin-polarised, light settings): 2.6 to 3.2 min each on 4 vCPUs (AMD EPYC).", "r²SCAN+U search for the lowest filling of the orbitals (52 atoms, 8 k-points, spin-polarised, light settings): 83 s on 16 vCPUs (AMD EPYC).", "r²SCAN+U relaxation, 18 runs: from 30 s (26 atoms, 140 k-points, spin-polarised, 2 steps) to 25 min (52 atoms, 75 k-points, spin-polarised, 16 steps) on 16 vCPUs (AMD EPYC), summing to 98 min.", "r²SCAN+U relaxation, unconverged (52 atoms, 48 k-points, spin-polarised, 30 steps): 14 min on 16 vCPUs (AMD EPYC).", "r²SCAN+U relaxation (52 atoms, 48 k-points, spin-polarised, 24 steps): 95 min on 32 vCPUs (AMD EPYC).", "r²SCAN+U single point, 2 runs (52 atoms, 90 k-points, spin-polarised): 8.7 to 12 min each on 32 vCPUs (AMD EPYC).", "r²SCAN+U single point, 2 runs (52 atoms, 12 k-points, spin-polarised, light settings): 43 to 57 s each on 16 vCPUs (AMD EPYC).", "r²SCAN+U single point with band energies, 3 runs (26 atoms, 140 k-points, spin-polarised): from 21 s (bands at 30 k-points) to 59 s (bands at 282 k-points) on 16 vCPUs (AMD EPYC), summing to 1.9 min.", "Together these used 109 vCPU-hours."]}}